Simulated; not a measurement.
{"formula": "Cu4Zr7S16", "space_group": "R3m", "property": "point defect", "of": {"defect": "interstitial S"}, "method": {"name": "r²SCAN supercell at one k-point, searched from several starting structures in PBEsol, corrected for its size, and set against HSE06's band edges", "program": "VASP 6.6.1, with our DFT code for the band edges and the permittivity, and pydefect 0.10.1 for the correction"}, "notes": ["Charges from +2 to −2 were calculated, in a supercell of 81 atoms whose images lie 12.7 Å apart. There, at one mean-value k-point, away from Γ, VASP relaxed 16 defect structures with PBEsol, and then, with r²SCAN, the best at each charge that the defect held. A relaxation stops, often at its first step in the second functional, once it is predicted to gain under 4 meV more in the first or 8 meV in the second, and that gain is counted. One that runs out of steps may have up to 50 meV left. The size correction (after Kumagai and Oba) uses a static permittivity of 18 to 30 by axis, from our DFT code's perturbation theory with r²SCAN. That functional gives this crystal a direct gap of only 0.46 eV, so the permittivity is a rough one, from a coarse k-mesh that avoids the points of high symmetry.", "Each charge's spin was chosen at a k-point that splits degenerate levels, and in PBEsol unless another came close there, so a higher one may be the true one. Only its likeliest places were calculated, so a lower one may have been missed. Only the nearest neighbours are listed, so longer bonds may be left out.", "The remaining notes are on the crystal's structure and ground state.", "r²SCAN puts Cu's and Ag's filled d levels too high, so such a compound's gap is typically 0.6 to 1.1 eV too narrow, and can close."], "caution": "Some of these results are doubtful; see the notes after them.", "values": {"stable_charges": null, "transition_levels": null, "formation_energy_with_fermi_level_at_valence_band_top_eV": null, "formation_energy_with_fermi_level_in_mid_gap_eV": null}, "structure": {"cell": {"a": 7.424, "c": 35.788}, "sites": [["Cu", "3a", 0, 0, 0], ["Cu", "3a", 0, 0, 0.119], ["Cu", "3a", 0, 0, 0.2866], ["Cu", "3a", 0, 0, 0.6202], ["Zr", "3a", 0, 0, 0.8099], ["Zr", "9b", 0.1616, 0.8384, 0.3891], ["Zr", "9b", 0.1676, 0.8324, 0.8931], ["S", "3a", 0, 0, 0.1845], ["S", "3a", 0, 0, 0.4304], ["S", "3a", 0, 0, 0.6838], ["S", "3a", 0, 0, 0.9341], ["S", "9b", 0.1612, 0.8388, 0.7658], ["S", "9b", 0.1678, 0.8322, 0.2642], ["S", "9b", 0.1694, 0.8306, 0.0176], ["S", "9b", 0.1743, 0.8257, 0.5178]], "relaxed_in": "r²SCAN", "starting_structure": "a guess, made by putting other elements into another crystal's structure, and relaxing or resizing it with learned potentials"}, "ground_state": {"method": "r²SCAN", "program": "our DFT code", "energy_above_hull_meV_per_atom": 0, "magnetic_order": "none"}, "notes_on_the_results": {"notes": ["The band edges are HSE06's, by our DFT code, 1.1 eV apart. Aligned by the mean electrostatic potential, HSE06's valence-band top lies 0.50 eV below r²SCAN's, and its conduction-band bottom 0.13 eV above r²SCAN's, whose gap is 0.46 eV with the supercell's settings. Unless it is said below, a deep level stays put while those edges move, so its depth changes by that edge's shift.", "The defect's levels aren't settled, since at a charge of −1 a run didn't finish or didn't settle.", "The study goes on without counting those runs of the defect, so none of the numbers below is settled. That leaves no calculated state at a charge of −1, though one there may be stable. It may lie far lower, so any formation energy below may be far too high, and any charge beyond those that were calculated is a guess. As the Fermi level rises through the gap, the defect's charge goes from +2 to +1, then 0. (+2/+1) lies 0.40 eV above the valence-band top and 0.70 eV below the conduction-band bottom. (+1/0) lies 0.76 eV above the valence-band top and 0.33 eV below the conduction-band bottom.", "At a charge of 0, it has 1 S at 2.05 Å, 1 Cu at 2.26 Å and 1 Zr at 2.50 Å, and one S atom has moved 0.8 Å away from it. At a charge of +1, with one unpaired electron and 41% of the atoms' spin on one Cu and one S, it has 1 S at 2.05 Å and 1 Cu at 2.28 Å, and one Cu atom has moved 1.1 Å off its site. At a charge of +2, it has 1 S at 2.04 Å and 1 Cu at 2.27 Å, and one Cu atom has moved 0.9 Å off its site.", "Formation energy, not settled: 1.21 eV with the Fermi level in mid-gap (0.27 eV at the valence-band top and 1.43 eV at the conduction-band bottom), under the conditions of growth that favour the defect most, with a chemical potential, counted from the element at 0 K, of −0.27 eV for S, in equilibrium with solid CuS from the Materials Project and solid ZrS₃ from the Materials Project. Under the conditions that favour it least, it costs 0.55 eV more.", "At a charge of +2 the defect can capture an electron from the conduction-band bottom, which frees 0.70 eV. Its luminescence isn't settled, since its levels aren't, so these numbers are only for information. The atoms then move, by 2.8 amu^½ Å in mass-weighted distance, and give 0.15 eV to phonons, so the emission peaks at 0.54 eV. Of that relaxation, 0.08 eV is the correction for the cell's size, mostly for the ions' polarisation beyond it. The motion and its forces are only those within the cell. They relax too little within the cell for the phonons' energy to be told from noise, but by a classical estimate the band is 0.21 eV wide at half its height at 300 K. As it came, that energy is 27 meV, for a Huang–Rhys factor of 5.7, which is only for information. The two states' parabolas cross 0.48 eV up, which is the classical barrier to capture without light. Any error in HSE06's gap passes into these energies.", "At a charge of −1 at least one starting structure didn't settle, or rearranged the whole cell, and is left out. Not every starting structure settled in the search for a distortion that traps an electron at a charge of +2, so a lower state at a charge of +1 may have been missed."], "on_the_method": {"known_error": "This sort of defect wasn't checked systematically, but donors' levels deeper than 0.1 eV were 0.4 eV from measured ones on average, and anion vacancies' 0.6 eV; formation energies were 0.5 eV off for Schottky and Frenkel pairs, nearly all in halides, and a like calculation of neutral oxygen vacancies was 0.8 eV off."}}, "run_times": {"this_property": ["Our DFT code, r²SCAN single point (27 atoms, 25 k-points): 12 s on 4 vCPUs (AMD EPYC).", "Our DFT code, HSE06 single point (27 atoms, 32 k-points): 97 s on 32 vCPUs (Intel Xeon).", "Our DFT code, r²SCAN single point with band energies (27 atoms, 32 k-points, bands at 4 k-points): 12 s on 4 vCPUs (AMD EPYC).", "Our DFT code, r²SCAN DFPT permittivity and Born charges with their ground state (27 atoms, 25 k-points): 15 min on 16 vCPUs (AMD EPYC).", "Our DFT code, r²SCAN DFPT Γ-point phonons with their ground state (27 atoms, 25 k-points): 4.1 h on 16 vCPUs (Intel Xeon).", "pydefect, finite-size charge corrections, 15 runs: 2 to 3 s each on 4 vCPUs, summing to 41 s.", "Its runs, timed or not, include those on the perfect crystal, and any on an element, but not those behind its hull of competing phases."]}}